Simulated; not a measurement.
{"material": "amorphous Be₀.₆Zr₀.₄O₁.₄ on 4H-SiC", "family": "amorphous insulators on GaN and silicon carbide", "design": {"channel": "4H-SiC", "host": "Be", "guest": "Zr", "share": 0.4, "nitrogen": 0}, "what": "band alignment of amorphous Be₀.₆Zr₀.₄O₁.₄ on 4H-SiC(0001)", "method": "The line-up is the mean of 10 stacks in r²SCAN, and the insulator's edges are the median of 6 vibrating cells in dielectric-dependent PBE0. All were quenched with the learned potential PET-MAD. The channel's edges are HSE06's, with spin–orbit coupling. The code is our DFT code, but for the channel's lattice and spin–orbit shift and the permittivity, which are VASP's. The interfaces are abrupt, with no interlayer. A stack has a gap if r²SCAN gives it over 0.3 eV at its one k-point. The others are averaged in, and the barriers are unsound if they are the majority. The optical permittivity is from r²SCAN in VASP.", "check_against_measurements": {"summary": "Barriers for holes were compared with 18 photoemission values from three groups, mostly of simple oxides on GaN. A change of insulator within one group's values was 0.63 eV off, against 1.03 eV for predicting no change, but among the metal oxides alone it was hardly better than predicting no change. Barriers for electrons failed the same check (1.6 eV off, no better than no change), and oxynitrides, the interface's own dipole and the other properties are unchecked.", "properties": {"barrier for holes": {"bar": "missed, with an error in a change of 0.63 eV, where 0.5 was allowed and predicting no change gives 1.03", "least_change_taken_as_resolved": "0.65 eV"}}, "failed": {"barrier for electrons": "an error in a change of 1.63 eV, against a bar of 0.50 and 1.60 for predicting no change"}}, "known_limit": "Against 12 measured cases on GaN and SiC, ten of this method's conduction edges were within about 0.8 eV, as often high as low. MgO's was about 3 eV too low, and that of an oxide of Al and Ti 1.5 eV too high. So a change in the barrier for electrons between insulators was no better than predicting none.", "caveats": ["By our own rule, a cell is partly crystallised if its cations' strongest Bragg peak is over half a perfect crystal's. Glassy ones have 0.15 to 0.4 of it, and some lie between.", "The hybrid's gaps of these glasses can miss those of real films by about 2 eV either way. Silica's is 9.9 eV against a measured 8.9 (Afanas'ev and Stesmans, 2000), and MgO's barriers on GaN are 2.3 eV for holes and 0.1 for electrons, against a measured 1.2 and 2.8 (Supardan and colleagues, 2019)."], "percent_of_stacks_with_a_gap": 100.0, "channel_gap_ev": 3.137, "values": {"electron_barrier_ev": 0.929, "hole_barrier_ev": 2.382, "insulator_gap_ev": 6.448, "density_g_cm3": 4.107, "optical_permittivity": 3.7}, "standard_errors_of_sampling": {"electron_barrier_ev": 0.1, "hole_barrier_ev": 0.056, "insulator_gap_ev": 0.093, "density_g_cm3": 0.049, "optical_permittivity": 0.05}, "partly_crystallised_but_counted_with_the_rest": {"stacks": "0 of 10", "cells_of_the_glass": "0 of 6"}, "definitions": "The barrier for holes is the channel's valence edge less the insulator's, and that for electrons is the insulator's conduction edge less the channel's. By our own rule, the glass's valence edge passes over one filled level for every 20 anions, which in oxides usually puts it 0.2 to 0.7 eV under the highest, and with nitrogen can put it further. Its conduction edge passes over up to as many empty levels that are spread over fewer than ten atoms.", "run_times": ["r²SCAN and HSE06 on the channel's crystal in our DFT code (8 atoms): 8 s on 16 vCPUs (Intel Xeon).", "melt, quench and vibrations of the glass with PET-MAD, 6 runs (120 atoms): 2,564 to 3,360 s each on 4 vCPUs (AMD EPYC).", "r²SCAN relaxation of the glass in our DFT code, 6 runs (120 atoms): 174 to 343 s each on 16 vCPUs (AMD EPYC, Intel Xeon).", "levels of the glass in our DFT code, once with HSE06 and twice with dielectric-dependent PBE0, 6 runs (120 atoms): 174 to 747 s each on 16 vCPUs (AMD EPYC, Intel Xeon).", "melt and quench of the insulator on the channel with PET-MAD, 10 runs (288 atoms): 1,456 to 3,113 s each on 16 vCPUs (AMD EPYC).", "r²SCAN relaxation of the stack in our DFT code, 10 runs (384 atoms): 166 to 256 s each on 16 vCPUs (AMD EPYC, Intel Xeon)."]}